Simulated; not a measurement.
{"formula": "PbBeCrF6", "space_group": "P1", "property": "relaxed structure and formation energy", "method": {"name": "r²SCAN+U (U = 1 eV on Cr)", "program": "dft", "known_error": "On oxides and halides with a U in our tests, it missed measured formation enthalpies by 0.03 eV per atom and volumes by 1% on average. Its competing phases and elements may have used any of our builds. Put on one zero, their energies agreed within 0.13 meV per atom in nine of ten, but about one magnetic run in fifty ended in another state."}, "notes": ["The values with spin–orbit coupling rest on a further run, with no atom moved and the spins started along c. All the others leave it out. In our tests on four compounds of Pb, formation energies lay 0.12 eV per atom below measured enthalpies on average without the coupling, and 0.03 below with it.", "The hull is built from a list of measured and predicted phases of these elements, in the same method. Most of those were relaxed by a learned potential and then loosely by DFT, which in a few left the potential's cell as it was.", "The energies of the metals with a U, and of O₂, F₂ and Cl₂, each have a shift that is fitted to measured formation enthalpies.", "In our tests on fluorides of Cr and Co, the method favoured the metal's higher valence by about 0.2 eV per metal atom, which bears on the energy above the hull.", "A label such as F1 counts that element's sites, in the structure's order.", "The formation energy is relative to fcc Pb, hcp Be, Cr's fitted energy and F₂'s fitted energy.", "Our list of phases has no other structure of this formula, so none was compared.", "Its gap is called direct or indirect in the zone of the magnetic cell, which is twice as large as the crystal's primitive cell and folds its bands.", "In our tests on five chlorides and bromides, the gap in r²SCAN with a U was up to 1.5 eV too narrow. We have tested no fluoride, whose gap may be several eV too narrow.", "With spin–orbit coupling a gap in r²SCAN+U is usually too narrow, so it needn't be nearer the real one than the gap without.", "r²SCAN+U can choose the wrong magnetic order, or give one to a crystal that really has none."], "caution": "Some of these results are doubtful; see the notes after them.", "values": {"formation_energy_eV_per_atom": -2.902, "energy_above_hull_meV_per_atom": 64, "band_gap_eV": 2.57, "gap_is_direct": false, "least_direct_gap_eV": 2.58, "density_g_per_cm3": 5.09, "volume_Å3_per_atom": 13.86, "magnetic_order": "antiferromagnetic", "kind_of_order_is_decided_in_this_method": false, "net_moment_μB_per_formula_unit": 0.0, "formation_energy_with_spin_orbit_eV_per_atom": -2.861, "band_gap_with_spin_orbit_eV": 2.22, "dimensions_of_bonding": 2, "is_polar": true, "nearest_neighbours_Å": {"Be–F": 1.53, "Cr–F": 1.94, "Pb–F": 2.25}, "neighbours": {"Pb": "5 F at 2.25 to 2.63 Å [1 more F at 2.93 Å]", "Be": "4 F at 1.53 to 1.60 Å [BeF₄ tetrahedron, angles 104 to 113°]", "Cr": "6 F (4 at 1.94 to 2.06 and 2 at 2.46 to 2.50 Å)", "F1 and F3": "1 Cr at 1.94 to 1.95 Å and 1 Pb at 2.25 to 2.30 Å (Cr–F–Pb 133 to 141°)", "F2": "1 Be at 1.53 Å and 1 Cr at 1.98 Å", "F4 and F5": "1 Be at 1.54 to 1.55 Å, 1 Cr at 2.46 to 2.50 Å and 1 Pb at 2.41 to 2.63 Å", "F6": "1 Be at 1.60 Å, 1 Cr at 2.06 Å and 1 Pb at 2.63 Å"}, "shortest_distances_of_other_pairs_Å": {"Be–Cr": 2.88, "Pb–Be": 3.5, "Pb–Cr": 3.74}, "lowest_mixture_of_other_formulas": [{"formula": "CrF3", "space_group": "R-3c", "share_of_atoms": 0.444, "formation_energy_eV_per_atom": -3.044, "structure_is_from": "the Materials Project"}, {"formula": "PbBeF4", "space_group": "P2_1/c", "share_of_atoms": 0.333, "formation_energy_eV_per_atom": -3.079, "structure_is_by_analogy": true}, {"formula": "BeF2", "space_group": "P3_121", "share_of_atoms": 0.167, "formation_energy_eV_per_atom": -3.517, "structure_is_from": "the Materials Project"}, {"formula": "Pb", "share_of_atoms": 0.056}], "energy_above_that_mixture_meV_per_atom": 64}, "structure": {"cell": {"a": 4.984, "b": 5.454, "c": 5.115, "alpha": 83.37, "beta": 84.33, "gamma": 64.73}, "sites": [["Pb", "1a", 0, 0, 0], ["Be", "1a", 0.7101, 0.6871, 0.6183], ["Cr", "1a", 0.3182, 0.3461, 0.467], ["F", "1a", 0.1394, 0.1173, 0.3656], ["F", "1a", 0.4765, 0.5761, 0.61], ["F", "1a", 0.5622, 0.3208, 0.1414], ["F", "1a", 0.5832, 0.9457, 0.7687], ["F", "1a", 0.843, 0.74, 0.3427], ["F", "1a", 0.9904, 0.4589, 0.7642]], "relaxed_in": "r²SCAN+U (U = 1 eV on Cr)", "before_relaxation": {"source": "a calculated one from the Alexandria database", "space_group": "P1", "cell": {"a": 5.067, "b": 5.31, "c": 5.539, "alpha": 83.59, "beta": 83.05, "gamma": 63.15}, "sites": [["Pb", "1a", 0, 0, 0], ["Be", "1a", 0.7105, 0.6874, 0.6086], ["Cr", "1a", 0.3303, 0.3427, 0.4504], ["F", "1a", 0.1684, 0.1117, 0.3184], ["F", "1a", 0.4759, 0.5775, 0.6062], ["F", "1a", 0.5615, 0.359, 0.1351], ["F", "1a", 0.5762, 0.9592, 0.7519], ["F", "1a", 0.8484, 0.7452, 0.3514], ["F", "1a", 0.991, 0.4429, 0.7386]]}}, "notes_on_the_results": {"notes": ["DFT reaches this structure both by itself and after a learned potential has taken the relaxation's first steps. No distortion of lower symmetry was looked for, except any that an order of spins or orbitals brings, so the crystal may be unstable against one.", "The lowest orders that were compared lie within 1 meV per magnetic atom of each other, so in this method the crystal would order only below about 10 K, if at all, unless other pairs of spins couple more strongly.", "Through its 5 F, Pb shares corners with 3 Be and 5 Cr. Through its 4 F, Be shares an edge with 1 Cr, and corners with 3 Pb and 2 Cr. Through its 6 F, Cr shares an edge with 1 Be, and corners with 5 Pb and 2 Be.", "The strongest bonds, judged by their lengths, form layers, and the shortest contact between those is Pb–F at 2.63 Å. The longer bonds between the layers would make it count as three-dimensional if all were about 0.1 Å shorter, so calling it layered says little about how firmly the layers hold.", "The magnetic order is undecided, since the lowest states are too close to rank with confidence.", "The gap depends on the order: in r²SCAN+U and on the same k-points, another state, with a net moment of 4.0 μB per formula unit, has a gap that is 0.13 eV narrower.", "Occupations of the d shells' natural orbitals, out of 1 for each spin, with U = 1 eV on Cr: Cr, majority 0.99 × 2, 0.98, 0.95, 0.18 and minority 0.13, 0.06, 0.05, 0.04, 0.03.", "The electrons with a U may settle in several states, and this is the lowest that a search found in this cell."]}, "run_times": {"relaxation_and_ground_state": ["The learned potential PET-OMat, first guess at the structure, which DFT may not use (9 atoms): 9 s on 4 vCPUs (AMD EPYC).", "r²SCAN+U single point, 10 runs (spin-polarised): from 9 s to 13 s (both of those: 9 atoms, 80 k-points) on 4 vCPUs (AMD EPYC), summing to 1.8 min.", "r²SCAN+U single point, 14 runs (spin-polarised, light settings): from 5 s (18 atoms, 40 k-points) to 16 s (18 atoms, 108 k-points) on 16 vCPUs (AMD EPYC), summing to 1.8 min.", "r²SCAN+U search for the lowest filling of the orbitals, 3 runs (spin-polarised, light settings): from 6 s (9 atoms, 3×3×3 k-mesh) to 7 s (18 atoms, 12 k-points) on 4 vCPUs (AMD EPYC), summing to 19 s.", "r²SCAN+U relaxation, 7 runs (spin-polarised): from 7 s (9 atoms, 48 k-points, 6 steps) to 20 s (18 atoms, 45 k-points, 11 steps) on 16 vCPUs (AMD EPYC), summing to 93 s.", "r²SCAN+U single point with band energies, 3 runs (18 atoms, spin-polarised): from 5 s (24 k-points, bands at 14 k-points) to 33 s (168 k-points, bands at 143 k-points) on 16 vCPUs (AMD EPYC), summing to 56 s.", "r²SCAN+U+SOC single point with band energies, 2 runs (18 atoms, 24 k-points): 12 s (bands at 14 k-points) and 17 s (with a search for the band edges over many further k-points) on 16 vCPUs (AMD EPYC).", "Together these used 86 vCPU-minutes."]}}